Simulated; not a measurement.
{"material": "amorphous SiO₂/largely crystalline HfO₂ with an oxide layer of 75% W and 25% Sr", "family": "dipole layers between amorphous silica and largely crystalline hafnia", "design": {"dopant": "W", "codopant": "Sr", "share": 25}, "added_cations_1e14_per_cm2": {"Sr": 1.81, "W": 5.44}, "method": "Learned potentials made this structure. NEP89 quenched the two films, and PET-MAD relaxed them, and then, with every mass set to 25 u, melted the middle of the stack at 5000 K, held it at 3200 K for 4.5 ps, cooled it to 1400 K in 9 ps and then to 100 K, and relaxed it. r²SCAN at 500 eV (PAW, Γ point, dipole correction) then relaxed it for up to 12 steps, towards 0.12 eV/Å. Atoms tagged 0 stayed where the potentials put them, and those tagged 2 moved as one body. The undoped stacks' and crystalline oxides' values were calculated beforehand in the DFT code, with the same PAW files. A threshold shift is the vacuum step of a blank, which is the same stack with a layer of HfO₂, less this stack's.", "check_against_measurements": "This method missed its check: for six elements, differences between mean shifts were 0.32 V off, where 0.25 was allowed and predicting no change gives 0.44. That supports a large change's direction, and not its size. The other quantities are unchecked. Measured with Sr alone, in other stacks: the most negative of five caps of unknown dose (Kirsch et al., Applied Physics Letters, 2008), whose shifts were 0.25 to 0.6 V in size (Sivasubramani et al., VLSI Symposium 2007). No measured shift was compared for W.", "limits": "There is no silicon channel, gate metal or fixed charge, and the layer was put at the interface by hand. The potentials have no explicit long-range electrostatics. PET-MAD's energies favour large dipoles more than r²SCAN's do, so it probably exaggerates differences between layers. The slab's free faces can set its gap. The melt's height is fixed by an assumed volume for each oxide, which the added thickness mostly repeats.", "note": "This is one small glass. Its step scatters from glass to glass by 0.6 to 1.2 V, depending on the layer, so only the mean of many is a prediction. A state's shares are as the DFT code divides it among the atoms, and another division would give other shares.", "zero_of_the_shifts": "The blank only adds HfO₂ to HfO₂, which should shift nothing, yet its vacuum step lies 0.26 ± 0.05 V from that of the stack with no layer, for an unknown cause. So the zero of these shifts is unsure by about that much, and those from the blank were mostly more negative than the measured ones.", "threshold_shift_of_all_cells_V": {"mean": -0.501, "standard_error": 0.077, "cells": 128, "mean_from_the_stack_with_no_layer": -0.236}, "r2SCAN": {"vacuum_step_hafnia_less_silica_eV": -1.463, "slab_gap_eV": 1.738, "highest_filled_state_shares": {"O": 0.94, "Si": 0.04, "Hf": 0.0, "Sr": 0.01, "W": 0.01}, "lowest_empty_state_shares": {"O": 0.39, "Si": 0.0, "Hf": 0.01, "Sr": 0.01, "W": 0.59}, "threshold_shift_V": 0.035, "largest_force_left_eV_per_angstrom": 0.105, "dopants": {"Sr": {"effective_coordination_number": 5.5, "oxygen_bond_angstrom": 2.556, "share_of_its_oxygens_on_Si": 0.23, "share_of_its_oxygens_on_Hf": 0.31}, "W": {"effective_coordination_number": 4.42, "oxygen_bond_angstrom": 1.83, "share_of_its_oxygens_on_Si": 0.05, "share_of_its_oxygens_on_Hf": 0.36}}, "Si_O_Si_bridges": 47, "oxygens_on_one_Si": 2, "O_O_bonds": 0}, "structure_from_the_learned_potentials": {"cell_angstrom": [10.5, 10.5, 30.0], "elements": "O Si Si Si O O O Si O O O Si Si O Si O Si Si Si O Si O O Si O O O Si Si O O O O O Si O O Si O O Si O O O O Si O O Si O O O O Si O Si O O O Si Si O O Si O O O O O O O O O O O O O O O Hf O O O Hf O O O Hf O O Hf O Hf O O O O Hf O O O Hf O O Hf O O Hf Hf Hf O O O Hf O Hf O O O O O Hf Hf Hf Hf O O O Hf Hf O O Hf O O O Hf Hf Hf O Hf O O O O O Sr W O O W W O O O W W O O O O O Sr O O W O O O O O O", "tags": "0011110000011011100100011010011000111010011111001101010011111000110111101221211111121212122121112112222112212112212122121212211112221222112122211111111111111111111111111111", "positions_angstrom": [[3.377, 3.662, 5.711], [4.443, 4.417, 6.695], [7.164, 6.572, 8.871], [3.292, 1.573, 13.361], [7.623, 6.977, 12.029], [1.951, 7.158, 14.077], [4.053, 10.207, 8.16], [3.452, 9.07, 7.157], [10.32, 10.194, 5.525], [0.429, 7.787, 6.808], [9.6, 4.135, 7.023], [3.458, 9.353, 11.965], [4.77, 0.287, 9.48], [0.727, 4.237, 5.067], [4.613, 4.209, 12.394], [4.158, 1.757, 9.643], [0.93, 7.973, 11.093], [1.226, 7.245, 8.156], [0.24, 4.218, 8.141], [3.495, 5.236, 12.915], [5.361, 7.169, 6.639], [0.87, 9.965, 7.98], [9.397, 2.346, 5.034], [8.395, 8.119, 11.14], [0.766, 1.174, 9.894], [4.699, 8.564, 6.253], [8.201, 1.905, 10.653], [9.644, 3.925, 5.436], [10.428, 0.563, 8.655], [1.867, 9.258, 11.556], [9.035, 10.438, 9.176], [4.219, 6.012, 6.572], [7.773, 5.666, 7.667], [6.551, 6.678, 5.647], [1.281, 2.273, 10.982], [4.51, 4.034, 10.799], [9.913, 3.722, 9.439], [0.819, 9.331, 6.48], [4.415, 2.734, 13.136], [2.749, 7.837, 7.995], [1.814, 3.294, 5.914], [8.214, 7.597, 9.58], [2.166, 1.743, 12.224], [3.63, 10.456, 13.218], [6.115, 4.79, 12.57], [2.753, 6.688, 12.831], [6.019, 4.172, 6.302], [0.948, 5.666, 8.253], [7.83, 0.372, 10.164], [6.39, 0.393, 9.411], [9.992, 1.498, 7.401], [9.927, 8.176, 11.674], [1.41, 1.772, 5.504], [3.715, 3.299, 9.627], [2.364, 9.515, 6.029], [7.235, 5.285, 6.157], [3.9, 7.874, 12.441], [2.151, 3.345, 10.114], [0.67, 7.885, 9.515], [9.184, 3.217, 10.817], [7.18, 5.468, 11.57], [4.112, 3.984, 8.22], [5.928, 7.349, 8.167], [10.37, 1.303, 5.82], [6.616, 5.606, 10.048], [10.463, 2.833, 11.732], [1.483, 3.366, 7.512], [7.784, 9.643, 11.259], [4.371, 9.884, 10.758], [8.436, 4.448, 11.51], [1.744, 6.641, 11.516], [8.346, 4.826, 5.041], [0.002, 4.493, 15.224], [3.435, 5.371, 23.149], [10.434, 0.12, 23.146], [7.09, 9.499, 19.144], [6.934, 7.898, 22.958], [5.191, 4.032, 21.068], [1.68, 4.055, 21.071], [3.469, 8.234, 20.838], [3.421, 6.861, 19.4], [1.778, 1.492, 21.217], [3.47, 9.685, 19.349], [10.435, 3.897, 24.534], [3.402, 1.721, 19.046], [8.683, 2.603, 24.906], [10.325, 6.866, 19.308], [1.685, 1.234, 23.428], [4.668, 2.42, 16.836], [5.184, 7.856, 24.914], [3.435, 3.896, 24.531], [5.458, 5.609, 14.93], [5.186, 1.233, 23.428], [10.488, 4.3, 19.198], [1.614, 6.756, 21.27], [5.313, 9.304, 20.957], [3.433, 2.644, 22.945], [8.788, 0.327, 19.707], [6.936, 6.755, 19.387], [1.688, 5.043, 24.965], [3.435, 0.118, 23.142], [8.685, 6.489, 23.445], [1.684, 2.603, 24.899], [7.955, 2.299, 14.999], [1.741, 5.543, 19.617], [8.685, 10.3, 24.962], [10.436, 5.373, 23.153], [6.998, 8.115, 20.86], [10.434, 9.153, 24.541], [1.687, 0.226, 19.555], [8.673, 4.042, 20.986], [5.185, 2.602, 24.9], [10.427, 2.648, 22.947], [8.609, 5.488, 19.573], [5.185, 5.042, 24.964], [10.433, 8.2, 20.878], [10.426, 7.9, 22.959], [8.682, 7.857, 24.92], [1.706, 9.283, 21.077], [6.933, 2.646, 22.946], [5.195, 6.787, 21.314], [8.684, 1.236, 23.431], [6.912, 2.916, 20.802], [5.187, 6.485, 23.442], [6.936, 3.895, 24.533], [10.44, 9.634, 19.402], [5.076, 1.49, 21.192], [9.722, 2.571, 16.949], [5.222, 0.247, 19.515], [3.435, 9.151, 24.537], [6.937, 5.371, 23.15], [1.686, 10.298, 24.959], [10.463, 2.944, 20.822], [5.184, 10.298, 24.96], [1.682, 7.857, 24.912], [8.687, 5.044, 24.966], [5.141, 5.54, 19.664], [3.425, 2.916, 20.771], [6.935, 9.151, 24.54], [10.47, 1.574, 19.382], [1.685, 6.486, 23.442], [6.936, 0.118, 23.146], [3.432, 7.896, 22.957], [8.661, 9.311, 21.129], [8.967, 5.305, 17.362], [8.695, 6.741, 21.287], [6.652, 3.82, 16.605], [10.491, 4.295, 16.902], [3.413, 4.387, 19.314], [10.146, 7.428, 15.527], [9.012, 1.184, 15.831], [2.949, 1.997, 16.829], [6.897, 4.262, 19.155], [5.133, 5.685, 17.56], [5.669, 10.23, 17.346], [7.262, 9.434, 17.135], [10.381, 7.427, 17.228], [1.825, 3.359, 17.077], [8.546, 0.424, 17.584], [2.816, 1.683, 14.955], [8.752, 8.283, 17.638], [2.129, 0.472, 17.299], [1.794, 9.187, 15.095], [7.838, 10.121, 15.514], [8.703, 1.558, 21.316], [5.146, 6.798, 16.153], [1.163, 8.576, 17.389], [3.761, 7.818, 15.942], [10.396, 0.656, 14.925], [6.938, 1.512, 19.388], [6.636, 7.866, 16.285], [1.099, 5.824, 17.423]]}, "structure_after_r2SCAN": {"cell_angstrom": [10.5, 10.5, 30.0], "elements": "O Si Si Si O O O Si O O O Si Si O Si O Si Si Si O Si O O Si O O O Si Si O O O O O Si O O Si O O Si O O O O Si O O Si O O O O Si O Si O O O Si Si O O Si O O O O O O O O O O O O O O O Hf O O O Hf O O O Hf O O Hf O Hf O O O O Hf O O O Hf O O Hf O O Hf Hf Hf O O O Hf O Hf O O O O O Hf Hf Hf Hf O O O Hf Hf O O Hf O O O Hf Hf Hf O Hf O O O O O Sr W O O W W O O O W W O O O O O Sr O O W O O O O O O", "tags": "0011110000011011100100011010011000111010011111001101010011111000110111101221211111121212122121112112222112212112212122121212211112221222112122211111111111111111111111111111", "positions_angstrom": [[3.377, 3.662, 5.711], [4.443, 4.417, 6.695], [7.162, 6.571, 8.871], [3.347, 1.552, 13.296], [7.624, 6.989, 12.038], [2.266, 7.198, 14.248], [4.053, 10.207, 8.16], [3.452, 9.07, 7.157], [10.32, 10.194, 5.525], [0.429, 7.787, 6.808], [9.6, 4.135, 7.023], [3.482, 9.322, 11.911], [4.779, 0.297, 9.462], [0.727, 4.237, 5.067], [4.621, 4.198, 12.351], [4.139, 1.75, 9.644], [0.912, 7.977, 11.136], [1.226, 7.245, 8.156], [0.24, 4.218, 8.141], [3.441, 5.164, 12.839], [5.361, 7.169, 6.639], [0.87, 9.965, 7.98], [9.397, 2.346, 5.034], [8.37, 8.141, 11.136], [0.775, 1.19, 9.88], [4.699, 8.564, 6.253], [8.216, 1.91, 10.671], [9.644, 3.925, 5.436], [10.428, 0.563, 8.655], [1.87, 9.258, 11.574], [9.04, 10.444, 9.191], [4.219, 6.012, 6.572], [7.773, 5.666, 7.667], [6.551, 6.678, 5.647], [1.296, 2.283, 10.97], [4.571, 4.029, 10.759], [9.908, 3.732, 9.441], [0.819, 9.331, 6.48], [4.472, 2.704, 13.06], [2.749, 7.837, 7.995], [1.814, 3.294, 5.914], [8.203, 7.61, 9.581], [2.196, 1.72, 12.185], [3.68, 10.432, 13.155], [6.106, 4.816, 12.601], [2.813, 6.68, 12.882], [6.019, 4.172, 6.302], [0.948, 5.666, 8.253], [7.829, 0.39, 10.164], [6.396, 0.429, 9.398], [9.992, 1.498, 7.401], [9.901, 8.238, 11.659], [1.41, 1.772, 5.504], [3.725, 3.298, 9.621], [2.364, 9.515, 6.029], [7.235, 5.285, 6.157], [3.915, 7.82, 12.296], [2.168, 3.368, 10.122], [0.712, 7.848, 9.551], [9.192, 3.229, 10.825], [7.181, 5.48, 11.582], [4.112, 3.984, 8.22], [5.928, 7.349, 8.167], [10.37, 1.303, 5.82], [6.627, 5.614, 10.06], [10.483, 2.849, 11.725], [1.483, 3.366, 7.512], [7.75, 9.661, 11.254], [4.394, 9.864, 10.715], [8.434, 4.454, 11.526], [1.63, 6.66, 11.716], [8.346, 4.826, 5.041], [0.091, 4.62, 15.006], [3.513, 5.577, 22.916], [10.512, 0.326, 22.913], [7.146, 9.667, 18.922], [7.011, 8.105, 22.726], [5.267, 4.236, 20.816], [1.75, 4.259, 20.836], [3.548, 8.419, 20.608], [3.502, 7.05, 19.154], [1.869, 1.697, 20.976], [3.556, 9.886, 19.155], [10.512, 4.103, 24.302], [3.486, 1.924, 18.773], [8.761, 2.81, 24.673], [10.391, 7.034, 19.088], [1.762, 1.44, 23.196], [4.705, 2.663, 16.579], [5.261, 8.062, 24.681], [3.513, 4.102, 24.298], [5.072, 6.4, 14.52], [5.264, 1.439, 23.196], [10.553, 4.468, 18.963], [1.698, 6.95, 21.028], [5.399, 9.496, 20.754], [3.511, 2.851, 22.712], [8.861, 0.511, 19.485], [7.0, 6.932, 19.147], [1.766, 5.25, 24.732], [3.512, 0.324, 22.91], [8.762, 6.695, 23.213], [1.761, 2.809, 24.666], [7.928, 2.466, 14.756], [1.807, 5.736, 19.376], [8.762, 10.506, 24.73], [10.513, 5.579, 22.92], [7.066, 8.294, 20.629], [10.511, 9.359, 24.308], [1.738, 0.387, 19.334], [8.746, 4.242, 20.76], [5.262, 2.808, 24.668], [10.505, 2.855, 22.714], [8.691, 5.684, 19.351], [5.263, 5.249, 24.731], [10.502, 8.38, 20.644], [10.503, 8.106, 22.727], [8.759, 8.063, 24.688], [1.775, 9.463, 20.852], [7.011, 2.853, 22.713], [5.264, 6.976, 21.068], [8.762, 1.442, 23.198], [6.99, 3.111, 20.571], [5.264, 6.691, 23.209], [7.014, 4.102, 24.301], [10.502, 9.807, 19.183], [5.144, 1.695, 20.952], [9.608, 2.821, 16.762], [5.317, 0.418, 19.308], [3.512, 9.358, 24.305], [7.014, 5.578, 22.918], [1.763, 10.505, 24.726], [10.536, 3.131, 20.59], [5.261, 10.504, 24.727], [1.759, 8.063, 24.68], [8.764, 5.251, 24.734], [5.21, 5.726, 19.4], [3.496, 3.121, 20.545], [7.012, 9.357, 24.307], [10.539, 1.752, 19.165], [1.762, 6.692, 23.21], [7.013, 0.324, 22.913], [3.51, 8.102, 22.724], [8.725, 9.5, 20.903], [9.083, 5.562, 17.122], [8.764, 6.932, 21.053], [6.74, 3.997, 16.457], [10.573, 4.445, 16.687], [3.474, 4.566, 19.069], [10.196, 7.62, 15.238], [9.0, 1.383, 15.606], [3.022, 2.136, 16.734], [6.981, 4.44, 18.91], [5.167, 5.823, 17.256], [5.761, 10.512, 17.143], [7.312, 9.629, 16.916], [10.369, 7.537, 16.947], [1.834, 3.472, 16.866], [8.62, 0.586, 17.364], [2.858, 1.672, 14.867], [8.778, 8.432, 17.395], [2.132, 0.617, 17.167], [1.808, 9.384, 14.966], [7.877, 10.3, 15.281], [8.776, 1.758, 21.084], [4.987, 7.174, 16.04], [1.117, 8.705, 17.189], [3.76, 8.389, 16.21], [10.412, 0.902, 14.731], [7.02, 1.698, 19.169], [6.589, 8.084, 16.144], [1.171, 5.982, 17.18]]}, "run_times": ["melt and quench of 2 cells with the learned potential PET-MAD, 64 runs (172 atoms): 2,326 to 5,954 s each on 4 vCPUs (AMD EPYC, Intel Xeon).", "r²SCAN relaxation, 128 runs (172 atoms): 147 to 1,812 s each on 16 vCPUs (AMD EPYC, Intel Xeon).", "HSE06 single point, 4 runs (172 atoms): 486 to 867 s each on 16 vCPUs (AMD EPYC, Intel Xeon)."]}